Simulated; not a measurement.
{"formula": "Sr2Pd6CuGe", "space_group": "C2/m", "property": "optical response and colour of a metal", "method": {"name": "r²SCAN", "program": "dft", "known_error": "In our tests on 21 metals, its reflectance near 633 nm missed the measured one by 4 percentage points in the median, but by 19 to 28 in copper, TiN and AuAl₂, and in an earlier test by 38 in VN."}, "notes": ["The spectrum is that of independent particles, without local fields or spin–orbit coupling. The free electrons' damping isn't calculated, but taken as 0.1 eV. The transitions between bands are smeared by 0.1 eV, and their lifetimes, which would smooth peaks and dips, are left out.", "A reflectance is a flat surface's at normal incidence, and the colour is that of its mirror reflection in daylight. They and ε are means over polarisations. The film is free-standing and has that mean ε, and the sunlight is AM1.5G. The sphere is far smaller than the wavelength, and a value for a range is a mean over photon energy.", "The lowest plasmon is taken as the first energy at which ε₁ rises through zero with an ε₂ under 2, or under 5 if that zero is sharp. The strongest peak of energy loss can lie far higher. Over 8 eV ε₁ often grazes zero, so the plasmon can be many eV wide, and another zero could have counted. Its energy hasn't been tested against measurement."], "structure": {"cell": {"a": 11.968, "b": 5.526, "c": 8.262, "beta": 132.08}, "sites": [["Sr", "4i", 0.2604, 0, 0.7971], ["Pd", "4i", 0.2491, 0, 0.3937], ["Pd", "8j", 0.0057, 0.2462, 0.2638], ["Cu", "2a", 0, 0, 0], ["Ge", "2d", 0, 0.5, 0.5]], "relaxed_in": "r²SCAN", "starting_structure": "a calculated one from the Alexandria database"}, "values": {"unscreened_plasma_energy_of_free_electrons_eV": 3.73, "least_unscreened_plasma_energy_over_polarisations_eV": 3.39, "polarisation_of_plasmon_and_onset": "in the direction in which the crystal conducts best", "lowest_plasmon_eV": 9.02, "interband_onset_eV": null, "reflectance_percent": {"450 nm": 54, "550 nm": 56, "633 nm": 55, "650 nm": 55}, "permittivity_at_633_nm": {"ε1": -0.61, "ε2": 21}, "interband_ε2": {"0.5 eV": 33, "0.75 eV": 19, "1 eV": 18, "1.25 eV": 19, "1.5 eV": 20, "2 eV": 20, "3 eV": 10, "5 eV": 4.0}, "plasmonic_quality_−ε1/ε2_at_633_nm": 0.03, "colour_CIELAB": {"L*": 79, "a*": -1, "b*": 1, "C*": 2}, "sunlight_absorbed_by_an_opaque_piece_percent": 46, "daylight_through_a_10_nm_film_percent": 24, "width_of_hyperbolic_range_eV": 0.0, "absorption_of_a_small_sphere_in_water_um2_per_um3": {"400 to 700 nm": 18, "700 to 1350 nm": 5.8}, "mean_interband_ε2_from_800_to_2500_nm": 20}, "ground_state": {"method": "r²SCAN", "program": "dft", "energy_above_hull_meV_per_atom": 90, "magnetic_order": "none"}, "notes_on_the_results": {"notes": ["The free electrons' plasma energy is 3.73 eV (4.1 at 7° from c, 3.7 along b and 3.4 nearly perpendicular to the bc plane). The plasmon is given for light polarised in the direction in which the crystal conducts best. That polarisation's ε₁ first rises through zero at 1.05 eV, but with an ε₂ of 22 that is too damped to count as a plasmon. The lowest zero that is sharp, or has little loss, is the plasmon at 9.02 eV.", "Up to 8 eV, the mean ε₂ of the transitions between bands has a local peak of 24 at 1.8 eV. For light polarised in the direction in which the crystal conducts best, the ε₂ of the transitions between bands is already over 1 at 0.3 eV, the lowest energy that is looked at, so no onset is given. A clear window, in which it stays under 1 just above the plasmon, is looked for only where the plasmon lies under 5 eV.", "At 633 nm, by axis, ε is −3.7 + 24i at 27° from a, 0.51 + 22i at 15° from c and 1.3 + 17i along b. Depending on the polarisation, the reflectance runs from 50 to 59%, a contrast of 9 points.", "The absorption of a small sphere of it in water has no strong, clear peak between 0.5 and 5 eV, but rises to 96 μm² per μm³ by 5 eV. The sphere's plasmon needs ε₁ near −3.5 and a small ε₂.", "From 6.07 eV to 7.79 eV, ε₁ is negative for one polarisation and positive for another, and that is the widest of several such stretches. But to count as hyperbolic it has to be larger in size than ε₂ in both, and no such range is 0.05 eV wide. Within that stretch it comes nearest at 7.10 eV, where ε is −0.51 + 2.7i at 5° from c and 0.49 + 2.6i nearly perpendicular to the bc plane."]}, "run_times": {"this_property": ["r²SCAN single point with independent-particle optics (10 atoms, 320 k-points, 160-point k-mesh for the optics, 181 bands, k·p interpolation between the k-points): 36 s on 16 vCPUs (AMD EPYC)."]}}